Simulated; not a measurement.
{"formula": "Bi2Te2S", "space_group": "R-3m", "property": "Seebeck coefficient against doping and temperature", "of": {"carriers": "holes"}, "method": {"name": "Boltzmann equation at a constant relaxation time, on r²SCAN's bands with spin–orbit coupling and without rVV10", "program": "The DFT code and BoltzTraP2 26.3.1", "known_error": "In our tests on 18 doped crystals with gaps under 1 eV in r²SCAN, it missed 76 measured coefficients by 24 μV/K in the median, and nine in ten by under 100. Our checks add no k-points between the lines that a note describes, so a value can occasionally be off by several times what they show, above all where many bands cross near an edge, as in a supercell."}, "notes": ["The undoped values hang on the gap, and the coefficient above all on the assumption that electrons and holes have the same relaxation time.", "Each mass is that of one parabolic band with as many holes and the same conductivity or Seebeck coefficient. Those are of the holes alone, and count the undoped crystal's own among them.", "The values without an axis are for grains of all orientations side by side.", "While one sign of carrier conducts, the coefficient depends on how the relaxation time changes with energy, and not on its length. The second set of values has scattering in proportion to the density of states, which in doped crystals missed measurements by more, nearly always falling short, and sometimes had the wrong sign.", "Doping only moves the Fermi level in the static crystal's bands, which is crude at 10²¹ per cm³. Phonon drag and polarons are left out, and whether the crystal can be so doped or so heated isn't calculated.", "The remaining notes are on the crystal's structure and ground state.", "The ground state's two gaps alone don't show whether spin–orbit coupling has inverted the bands.", "Without spin–orbit coupling, the gap in r²SCAN+rVV10 of a compound of Pb, Bi or Po can be far wider than the real one, as it is in PbTe and Bi₂Te₃.", "With spin–orbit coupling a gap in r²SCAN+rVV10 is usually too narrow, unless the bands are inverted, so it needn't be nearer the real one than the gap without."], "caution": "Some of these results are doubtful; see the notes after them.", "structure": {"cell": {"a": 4.256, "c": 30.54}, "sites": [["Bi", "6c", 0, 0, 0.3901], ["Te", "6c", 0, 0, 0.2185], ["S", "3a", 0, 0, 0]], "relaxed_in": "r²SCAN+rVV10", "starting_structure": "a measured one from the Crystallography Open Database"}, "values": {"net_doping_per_cm3": [1e+18, 1e+19, 1e+20, 1e+21], "seebeck_coefficient_microvolt_per_K": {"300 K": [401, 287, 128, 38], "600 K": [-20, 234, 211, 83], "900 K": [-24, 46, 243, 126]}, "seebeck_coefficient_with_scattering_by_density_of_states_microvolt_per_K": {"300 K": [25, 207, 58, 9], "600 K": [-180, -122, 106, 20], "900 K": [-129, -133, 4, 38]}, "seebeck_coefficient_by_axis_microvolt_per_K": {"a": {"300 K": [391, 287, 125, 36], "600 K": [-48, 211, 207, 80], "900 K": [-51, 15, 232, 121]}, "c": {"300 K": [451, 287, 142, 43], "600 K": [262, 361, 230, 94], "900 K": [248, 295, 289, 143]}}, "conductivity_over_relaxation_time_1e18_per_ohm_m_s": {"300 K": [0.084, 0.77, 7.5, 46], "600 K": [0.77, 0.94, 6.4, 44], "900 K": [2.5, 2.5, 5.8, 41]}, "conductivity_over_relaxation_time_by_axis_1e18_per_ohm_m_s": {"a": {"300 K": [0.11, 0.96, 9.4, 55], "600 K": [1.0, 1.2, 7.9, 52], "900 K": [3.5, 3.3, 7.0, 48]}, "c": {"300 K": [0.04, 0.38, 3.7, 30], "600 K": [0.21, 0.42, 3.5, 29], "900 K": [0.68, 0.82, 3.3, 27]}}, "undoped_seebeck_coefficient_microvolt_per_K": {"300 K": -142, "600 K": -56, "900 K": -31}, "undoped_seebeck_coefficient_with_scattering_by_density_of_states_microvolt_per_K": {"300 K": -325, "600 K": -177, "900 K": -128}, "undoped_seebeck_coefficient_by_axis_microvolt_per_K": {"a": {"300 K": -169, "600 K": -81, "900 K": -57}, "c": {"300 K": 171, "600 K": 228, "900 K": 241}}, "undoped_conductivity_over_relaxation_time_1e18_per_ohm_m_s": {"300 K": 0.05, "600 K": 0.8, "900 K": 2.6}, "undoped_conductivity_over_relaxation_time_by_axis_1e18_per_ohm_m_s": {"a": {"300 K": 0.069, "600 K": 1.1, "900 K": 3.5}, "c": {"300 K": 0.012, "600 K": 0.2, "900 K": 0.67}}, "undoped_carriers_of_each_sign_per_cm3": {"300 K": 1.8e+17, "600 K": 3.6e+18, "900 K": 1.5e+19}, "fermi_level_below_the_valence_band_top_eV": {"300 K": [-0.07, -0.01, 0.08, 0.27], "600 K": [-0.14, -0.09, 0.04, 0.25], "900 K": [-0.18, -0.15, -0.02, 0.23]}, "conductivity_mass_in_electron_masses": {"300 K": [0.37, 0.37, 0.37, 0.61], "600 K": [0.42, 0.42, 0.44, 0.64], "900 K": [0.5, 0.51, 0.52, 0.69]}, "seebeck_mass_in_electron_masses": {"300 K": [0.91, 0.92, 1.1, 1.3], "600 K": [1.1, 1.1, 1.2, 1.5], "900 K": [1.3, 1.3, 1.3, 1.6]}, "highest_power_factor_over_relaxation_time_1e10_W_per_m_K2_s": {"300 K": 13, "600 K": 34, "900 K": 65}, "doping_at_that_power_factor_per_cm3": {"300 K": 2e+20, "600 K": 3e+20, "900 K": 1e+21}, "seebeck_coefficient_at_that_power_factor_microvolt_per_K": {"300 K": 103, "600 K": 138, "900 K": 126}, "gap_of_these_bands_eV": 0.18}, "ground_state": {"method": "r²SCAN+rVV10", "program": "dft", "energy_above_hull_meV_per_atom": 0, "magnetic_order": "none"}, "notes_on_the_results": {"notes": ["The undoped crystal's own electrons and holes change the coefficient by 10 μV/K or more up to 10¹⁸ per cm³ at 300 K, up to 10¹⁹ at 600 K and up to 10²⁰ at 900 K, and the second set's often at heavier doping and lower temperature too. Those values, of which some even have their sign reversed, hang on the gap, and on giving electrons and holes the same relaxation time. r²SCAN usually makes a gap too narrow. HSE06 gives these bands a gap of 0.18 eV.", "The bands have a gap of 0.18 eV, against a gap of 0.63 eV without spin–orbit coupling.", "Within 0.3 eV of their top, the valence bands have maxima at Γ (one valley).", "The sums count the calculated bands' states within 1.2 eV of the band edges, with BoltzTraP2's limit on the Fermi function's argument (fd._FD_XMAX) set to 60. For the second set, our script finds the mean squared velocity at each energy in bins of 0.005 meV, on up to eight randomly shifted k-meshes.", "BoltzTraP2 interpolated the bands from 1,246 k-points that symmetry leaves distinct, and misses further points near the edges by about 1 meV. The crystal's lattice planes lie up to 10.2 Å apart, so each k-point near a band edge was put on a line of 16 across the zone, at right angles to those planes. As a check, the sums were repeated with lines of half as many, and with a Fourier series that is smoother from one line to the next, and on a coarser mesh of the interpolated bands, each time with other random shifts. That changes the given tables of Seebeck coefficients and conductivities by 2% or less, with a coefficient's size taken as at least 86 μV/K and at most 500.", "The highest power factor is sought among the dopings of 10¹⁷ to 10²¹ per cm³ that give the coefficient the carriers' own sign, and leave the Fermi level within 0.5 eV of the gap. At 900 K it is still rising at one of those limits.", "The remaining notes are on the crystal's structure and ground state.", "Learned potentials relaxed some other structures of this formula and put them higher, and DFT didn't calculate them, so one may still be lower."]}, "run_times": {"this_property": ["r²SCAN single point, 2 runs (5 atoms): 4 s (64 k-points) and 6 s (338 k-points) on 4 vCPUs (Intel Xeon).", "r²SCAN single point with band energies, 2 runs (5 atoms, 169 k-points): 5 s (bands at 3 k-points) and 15 s (bands at 88 k-points) on 4 vCPUs (Intel Xeon).", "r²SCAN+SOC single point with band energies, 3 runs (5 atoms, 121 k-points): from 20 s (bands at 42 k-points) to 35 s (bands at 66 k-points) on 16 vCPUs, summing to 85 s.", "r²SCAN+SOC single point with band energies, 6 runs (5 atoms, 121 k-points): from 1.8 min (bands at 26 k-points) to 8.2 min (bands at 203 k-points) on 4 vCPUs (Intel Xeon), summing to 28 min.", "BoltzTraP2, band interpolation and Boltzmann transport, 4 runs (5 atoms, 6 bands): from 35 s to 78 s (both of those: 1,246 irreducible k-points) on 4 vCPUs (AMD EPYC), summing to 3.8 min.", "BoltzTraP2, band interpolation and search for valleys (5 atoms, 6 bands, 240 irreducible k-points): 13 s on 4 vCPUs (AMD EPYC).", "Together these used 2.6 vCPU-hours."]}}